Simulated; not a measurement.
{"formula": "CsCdAsSe3", "space_group": "P2_1/c", "property": "point defect", "of": {"defect": "Se vacancy", "site": ["Se", "4e", 0.2085, 0.1148, 0.4719]}, "method": {"name": "DD-RSH-CAM supercell at one k-point, with the atoms held where r²SCAN+rVV10 left them after a search in PBEsol, and corrected for its size", "program": "VASP 6.6.1, with our DFT code for the band gap and the permittivities, and pydefect 0.10.1 for the correction", "known_error": "Seven anion vacancies' levels were 0.2 eV from measured ones on average."}, "notes": ["Only the nearest neighbours are listed, so longer bonds may be left out.", "The remaining notes are on the crystal's structure and ground state.", "The gap in r²SCAN+rVV10 is typically 20 to 30% too narrow, by our tests."], "caution": "Some of these results are doubtful; see the notes after them.", "structure": {"cell": {"a": 10.377, "b": 6.886, "c": 14.674, "beta": 132.18}, "sites": [["Cs", "4e", 0.1169, 0.207, 0.1818], ["Cd", "4e", 0.4818, 0.1714, 0.1425], ["As", "4e", 0.4027, 0.6441, 0.0321], ["Se", "4e", 0.2085, 0.1148, 0.4719], ["Se", "4e", 0.2535, 0.6848, 0.3446], ["Se", "4e", 0.3387, 0.6533, 0.6341]], "relaxed_in": "r²SCAN+rVV10", "starting_structure": "a measured one from the Crystallography Open Database"}, "values": {"host_band_gap_eV": 3.48, "stable_charges": [2, 1, 0], "further_charges_may_be_stable": true, "transition_levels": [{"charges": "+2/+1", "above_valence_band_eV": 1.11, "below_conduction_band_eV": 2.37}, {"charges": "+1/0", "above_valence_band_eV": 1.46, "below_conduction_band_eV": 2.02}]}, "ground_state": {"method": "r²SCAN+rVV10", "program": "our DFT code", "energy_above_hull_meV_per_atom": 0, "magnetic_order": "none"}, "notes_on_the_results": {"notes": ["Charges from +2 to 0 were calculated, in a supercell of 48 atoms whose images lie 12.5 Å apart. There, at one mean-value k-point, away from Γ, VASP relaxed ten defect structures with PBEsol, and then, with r²SCAN+rVV10, the best at each charge that the defect held. A relaxation stops, often at its first step in the second functional, once it is predicted to gain under 4 meV more in the first or 8 meV in the second, and that gain is counted. One that runs out of steps may have up to 50 meV left. The size correction (after Kumagai and Oba) uses a static permittivity of 6.5 to 10.5 by axis. Of three sites it is on the one that is lowest at a charge of +2, by 0.22 and 0.44 eV in PBEsol. Its other charges were started only there, and on another site its levels may differ.", "VASP then ran DD-RSH-CAM on three of the defect's structures and on the perfect cell, with the atoms held. Those are the states that were stable in r²SCAN or might become so, and the hybrid hasn't tested any other charge. The valence-band top is the perfect cell's highest level, moved by r²SCAN's step from its k-point to the true top, and the gap of 3.5 eV is DD-RSH-CAM's by our DFT code. DD-RSH-CAM's share of exact exchange falls from 100% at short range to 19% at long range, which is the inverse of the crystal's electronic permittivity, and is half way between at 0.4 Å.", "As the Fermi level rises through the gap, the defect's charge seems to go from +2 to +1, then 0. (+2/+1) lies 1.11 eV above the valence-band top and 2.37 eV below the conduction-band bottom. (+1/0) lies 1.46 eV above the valence-band top and 2.02 eV below the conduction-band bottom. No negative state was found to be stable in the gap.", "Counting from the valence-band top, the study from r²SCAN+rVV10's energies, in HSE06's gap of 2.8 eV, has (+2/+1) at 0.56 eV; (+1/0) at 0.94 eV. That puts (+2/+1) 2.27 eV and (+1/0) 1.89 eV below HSE06's conduction-band bottom.", "At a charge of +2, one Se atom nearby moves 1.5 Å, to lie between two empty sites, and then has 2 As at 2.49 to 2.52 Å and 1 Cd at 2.74 Å. At a charge of +1, with one unpaired electron and 73% of the atoms' spin on one As, its nearest As (at first 2.37 Å away) moves about 0.25 Å inwards, and its nearest Cd (at first 2.63 Å away) moves about 0.5 Å outwards. At a charge of 0, its nearest As (at first 2.37 Å away) moves about 0.05 Å inwards, and its nearest Cd (at first 2.63 Å away) moves about 0.35 Å inwards.", "No run was made at a negative charge, since the search stops where PBEsol shows no level of the defect's own for more electrons, so such a state isn't ruled out.", "The study in r²SCAN has these doubts, which the hybrid hasn't tested. A separate search, for the crystal's doping limits, found this defect lower, with a formation energy at the valence-band top of 5.36 eV at a charge of −2, though perhaps on another site. So a stable charge or a level may be missing or wrong here."]}, "run_times": {"this_property": ["Our DFT code, r²SCAN DFPT permittivity and Born charges with their ground state (24 atoms, 24 k-points, further k-points of its own for the field's response): 3.8 min on 16 vCPUs (Intel Xeon).", "Our DFT code, RPA@r²SCAN dielectric matrix at one q-point with its ground state (24 atoms, 2 k-points, 3,241 empty bands, 100 eV screening cutoff): 7.0 min on 16 vCPUs (Intel Xeon).", "Our DFT code, DD-RSH-CAM single point (24 atoms, 18 k-points): 7.8 min on 32 vCPUs (Intel Xeon).", "Our DFT code, DD-RSH-CAM's screened stand-in single point with band energies (24 atoms, 18 k-points, bands at 3 k-points): 16 min on 32 vCPUs (Intel Xeon).", "Our DFT code, r²SCAN single point (24 atoms, 18 k-points): 27 s on 4 vCPUs (AMD EPYC).", "Our DFT code, r²SCAN single point (24 atoms, 54 k-points): 19 s on 16 vCPUs (AMD EPYC).", "Our DFT code, r²SCAN single point with band energies, 4 runs (24 atoms): from 15 s (45 k-points, bands at 4 k-points) to 35 s (18 k-points, bands at 58 k-points) on 16 vCPUs, summing to 1.7 min.", "Our DFT code, HSE06 single point with band energies (24 atoms, 18 k-points, bands at 3 k-points): 6.3 min on 32 vCPUs (Intel Xeon).", "Our DFT code, r²SCAN DFPT Γ-point phonons, permittivity and Born charges with their ground state (24 atoms, 24 k-points, further k-points of its own for the field's response): 8.0 min on 16 vCPUs (Intel Xeon).", "pydefect, finite-size charge corrections, 10 runs: 2 to 3 s each on 4 vCPUs, summing to 24 s.", "Its runs, timed or not, include those on the perfect crystal, and the semilocal search for the defect's structures."]}}